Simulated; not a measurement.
{"formula": "TiCoAl5", "space_group": "P4/mmm", "property": "relaxed structure and formation energy", "method": {"name": "r²SCAN", "program": "dft", "known_error": "On alloys and other crystals with few anions or none in our tests, it missed measured formation enthalpies by 0.05 eV per atom and volumes by 1.5% on average. Its competing phases and elements may have used any of our builds. Put on one zero, their energies agreed within 0.13 meV per atom in nine of ten, but about one magnetic run in fifty ended in another state."}, "notes": ["A learned potential took the relaxation's first steps, and DFT finished it. No distortion of lower symmetry was looked for, except any that an order of spins or orbitals brings, so the crystal may be unstable against one.", "The hull is built from a list of measured and predicted phases of these elements, in the same method. Most of those were relaxed by a learned potential and then loosely by DFT, which in a few left the potential's cell as it was.", "In our tests the cohesive energies of 22 transition metals missed by 0.4 eV per atom on average, and a compound carries its elements' errors in proportion.", "The states at the Fermi level are averaged over about 0.1 eV.", "A label such as Al1 counts that element's sites, in the structure's order.", "The formation energy is relative to ω-Ti (lower in r²SCAN than its usual form), ferromagnetic fcc Co (lower in r²SCAN than its usual form) and fcc Al.", "Our list of phases has no other structure of this formula, so none was compared.", "r²SCAN puts the magnetic metals Cr, Fe and Co too low in energy beside many of their compounds, so one that has been made can seem unstable, most of all where that element is among its competing phases. In our tests, the formation energies of CoSb, Co₂P, Zr₂Co, HfCo₂, FeGe, FeSi and Cr₃Si lay about 0.1 to 0.2 eV per atom above measured ones, but those of Pt's alloys with Cr or Fe (CrPt₃, FePt, FePt₃ and Fe₃Pt) lay about as far below."], "structure": {"cell": {"a": 4.03, "c": 6.491}, "sites": [["Ti", "1a", 0, 0, 0], ["Co", "1b", 0, 0, 0.5], ["Al", "1c", 0.5, 0.5, 0], ["Al", "4i", 0, 0.5, 0.2995]], "relaxed_in": "r²SCAN", "before_relaxation": {"source": "a calculated one from the Open Quantum Materials Database", "space_group": "P4/mmm", "cell": {"a": 4.05, "c": 6.521}, "sites": [["Ti", "1a", 0, 0, 0], ["Co", "1b", 0, 0, 0.5], ["Al", "1c", 0.5, 0.5, 0], ["Al", "4i", 0, 0.5, 0.2987]]}}, "values": {"formation_energy_eV_per_atom": -0.425, "energy_above_hull_meV_per_atom": 13, "cohesive_energy_eV_per_atom": 4.34, "band_gap_eV": 0.0, "states_at_fermi_level_per_eV_per_atom": 0.34, "unenhanced_sommerfeld_coefficient_mJ_per_K2_per_mol_of_atoms": 0.8, "density_g_per_cm3": 3.81, "volume_Å3_per_atom": 15.06, "magnetic_order": "none", "dimensions_of_bonding": 3, "is_polar": false, "nearest_neighbours_Å": {"Co–Al": 2.4, "Al–Al": 2.6, "Ti–Al": 2.8}, "neighbours": {"Ti": "12 Al (8 at 2.80 and 4 at 2.85 Å)", "Co": "8 Al at 2.40 Å [cube]", "Al1": "8 Al at 2.80 Å and 4 Ti at 2.85 Å [cuboctahedron]", "Al2": "2 Co at 2.40 Å, 7 Al (1 at 2.60, 2 at 2.80 and 4 at 2.85 Å) and 2 Ti at 2.80 Å"}, "shortest_distances_of_other_pairs_Å": {"Ti–Co": 3.25}, "lowest_mixture_of_other_formulas": [{"formula": "TiAl3", "space_group": "I4/mmm", "share_of_atoms": 0.571, "formation_energy_eV_per_atom": -0.44}, {"formula": "Co2Al5", "space_group": "P6_3/mmc", "share_of_atoms": 0.333, "formation_energy_eV_per_atom": -0.408, "structure_is_from": "the Materials Project"}, {"formula": "CoAl", "space_group": "Pm-3m", "share_of_atoms": 0.095, "formation_energy_eV_per_atom": -0.537, "structure_is_from": "the Materials Project"}], "energy_above_that_mixture_meV_per_atom": 13}, "notes_on_the_results": {"notes": ["The relaxed crystal is itself among the listed phases, one built by analogy.", "No lower state came from starting with parallel or opposed spins."]}, "run_times": {"relaxation_and_ground_state": ["The learned potential PET-OMat, first guess at the structure, which DFT may not use (7 atoms): 8 s on 4 vCPUs (AMD EPYC).", "r²SCAN single point, 10 runs: from 6 s (7 atoms, 294 k-points, light settings) to 22 s (14 atoms, 144 k-points, spin-polarised, light settings) on 4 vCPUs (AMD EPYC), summing to 2.0 min.", "r²SCAN relaxation (7 atoms, 384 k-points, 5 steps): 13 s on 4 vCPUs (AMD EPYC).", "r²SCAN single point with band energies (7 atoms, 392 k-points, bands at 193 k-points): 12 s on 4 vCPUs (AMD EPYC).", "Together these used 10 vCPU-minutes."]}}